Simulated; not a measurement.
{"formula": "CsPO2F2", "space_group": "Pnma", "property": "vacancy", "of": {"defect": "Cs vacancy", "charge": 0}, "method": {"name": "r²SCAN supercell, relaxed in a fixed cell", "program": "dft", "known_error": "In 25 pure metals the vacancy's energy was 0.3 eV from the measured one on average and up to 1.1 eV off, and five vacancies other than O's in compounds with a gap were 0.2 to 1.1 eV too low; no alloy or metallic compound was checked, and of magnetic compounds only two oxides, whose O vacancies were 0.3 and 0.9 eV too high."}, "notes": ["It is in a supercell of 72 atoms that repeats every 10.6 Å.", "In the compound the chemical potential of Cs is at most its element's, and wherever it is lower, the vacancy costs less by as much.", "Only the neutral defect was calculated, though in a crystal with a gap a charged one may cost less.", "The remaining notes are on the crystal's structure and ground state.", "The gap in r²SCAN is typically 20 to 30% too narrow, by our tests."], "caution": "Some of these results are doubtful; see the notes after them.", "values": {"formation_energy_with_its_atom_put_in_its_element_eV": 6.59, "the_same_with_no_atom_moved_eV": 6.79, "element_as": "bcc Cs (space group Im-3m)", "change_of_net_moment_muB": 1.0}, "structure": {"cell": {"a": 8.315, "b": 6.882, "c": 8.019}, "sites": [["Cs", "4c", 0.1328, 0.25, 0.1432], ["P", "4c", 0.1197, 0.25, 0.6814], ["O", "8d", 0.1188, 0.0619, 0.7699], ["F", "4c", 0.2643, 0.25, 0.5535], ["F", "4c", 0.4811, 0.25, 0.9528]], "relaxed_in": "r²SCAN", "starting_structure": "a measured one from the Crystallography Open Database"}, "ground_state": {"method": "r²SCAN", "program": "dft", "energy_above_hull_meV_per_atom": 0, "magnetic_order": "none"}, "notes_on_the_results": {"notes": ["Relaxing moves the nearest atoms: 6 O by 0.15 to 0.42 Å outwards; 6 F by between 0.16 Å inwards and 0.07 Å outwards.", "The crystal's gap in r²SCAN is 6.16 eV, and the vacancy leaves 1.0 empty states about 0.1 eV above the valence band.", "Many real oxides, nitrides and halides trap a hole on one or two anions beside a cation's vacancy, and a functional without exact exchange tends to spread it. So such a vacancy's empty levels may lie much deeper in the gap, and nothing here shows that it is a shallow acceptor.", "A learned potential (PET-OMat) gave DFT its first guess, and found no other low minimum by pushing the atoms around this vacancy. From the undistorted crystal, DFT reached the same energy."]}, "run_times": {"this_property": ["The learned potential PET-OMat, relaxations of a supercell with a vacancy (71 atoms, 1 defect position): 4.2 min on 16 vCPUs (AMD EPYC).", "r²SCAN relaxation in a fixed cell, 5 runs (8 k-points): from 44 s (71 atoms, 6 steps) to 78 s (71 atoms, spin-polarised, 5 steps) on 16 vCPUs (AMD EPYC), summing to 5.0 min.", "r²SCAN single point, 8 runs: from 11 s (24 atoms, 36 k-points) to 71 s (71 atoms, 12 k-points, spin-polarised) on 16 vCPUs (AMD EPYC), summing to 6.6 min.", "r²SCAN single point (24 atoms, 24 k-points): 19 s on 4 vCPUs (AMD EPYC).", "Together these used 4.2 vCPU-hours.", "Its runs, timed or not, include those on the perfect crystal, but not any shared ones behind its element's energy."]}}